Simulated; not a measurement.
{"formula": "Y2Si2O7", "space_group": "P2_1/m", "property": "point defect", "of": {"defect": "Zr on Y's site"}, "method": {"name": "HSE06 supercell at one k-point, with the atoms held where r²SCAN left them after a search in PBEsol, and corrected for its size", "program": "VASP 6.6.1, with our DFT code for the band gap and the permittivities, and pydefect 0.10.1 for the correction", "known_error": "Twenty donors' levels were 0.13 eV from measured ones on average, but the eight deeper than 0.1 eV were 0.3 off and the worst 1.2."}, "notes": ["Charges from +1 to −3 were calculated, in a supercell of 66 atoms whose images lie 9.5 Å apart. There, at one mean-value k-point, away from Γ, VASP relaxed 21 defect structures with PBEsol, and then, with r²SCAN, the best at each charge that the defect held. A relaxation stops, often at its first step in the second functional, once it is predicted to gain under 4 meV more in the first or 8 meV in the second, and that gain is counted. One that runs out of steps may have up to 50 meV left. The size correction (after Kumagai and Oba) uses a static permittivity of 8.8 to 10.1 by axis.", "VASP then ran HSE06 on five of the defect's structures and on the perfect cell, with the atoms held. Those are the states that were stable in r²SCAN or might become so, with any other spin that lay lowest in PBEsol but that neither of the two could hold, and the hybrid hasn't tested any other charge. The valence-band top is the perfect cell's highest level, moved by r²SCAN's step from its k-point to the true top, and the gap of 7.1 eV is HSE06's by our DFT code.", "Where Zr has a partly filled d or f shell, its levels are less sure, since its structures and spins come from semilocal functionals, and a hybrid too can misplace such a shell.", "Only the nearest neighbours are listed, so longer bonds may be left out.", "The remaining notes are on the crystal's structure and ground state.", "A real form can lie above another if it is made at high pressure or temperature. DFT can also misrank two forms, as r²SCAN puts rutile above anatase, and hcp Co above bcc.", "The gap in r²SCAN is typically 20 to 30% too narrow, by our tests."], "caution": "Some of these results are doubtful; see the notes after them.", "structure": {"cell": {"a": 5.039, "b": 8.074, "c": 7.342, "beta": 108.82}, "sites": [["Y", "4f", 0.2296, 0.0079, 0.2521], ["Si", "2e", 0.1532, 0.25, 0.5732], ["Si", "2e", 0.7131, 0.25, 0.1326], ["O", "2e", 0.4279, 0.25, 0.1856], ["O", "2e", 0.9288, 0.25, 0.6872], ["O", "2e", 0.9897, 0.25, 0.3354], ["O", "4f", 0.2173, 0.5847, 0.9663], ["O", "4f", 0.3305, 0.0805, 0.5934]], "relaxed_in": "r²SCAN", "starting_structure": "a calculated one from the Materials Project"}, "values": {"host_band_gap_eV": 7.07, "stable_charges": null, "transition_levels": [{"charges": "+1/0", "above_valence_band_eV": 5.22, "below_conduction_band_eV": 1.85}, {"charges": "0/-2", "above_valence_band_eV": null, "below_conduction_band_eV": null}, {"charges": "-2/-3", "above_valence_band_eV": 6.6, "below_conduction_band_eV": 0.47}]}, "ground_state": {"method": "r²SCAN", "program": "our DFT code", "energy_above_hull_meV_per_atom": 6, "magnetic_order": "none"}, "notes_on_the_results": {"notes": ["At a charge of −1 it was run only without spin, between two states that have spin. So a lower state there may have been missed, and the level that skips it isn't settled.", "As the Fermi level rises through the gap, the defect's charge seems to go from +1 to 0, then −2, then −3. (+1/0) lies 5.22 eV above the valence-band top and 1.85 eV below the conduction-band bottom. (0/−2) isn't settled, and came out 6.18 eV above the valence-band top and 0.89 eV below the conduction-band bottom. It takes more than one electron at once (negative U), and there the charge −1 lies 0.16 eV higher. (−2/−3) lies 6.60 eV above the valence-band top and 0.47 eV below the conduction-band bottom.", "Counting from the valence-band top, the study from r²SCAN's energies, in the same gap, has (+1/0) at 5.31 eV; (0/−2) at 6.08 eV; (−2/−3) at 6.56 eV.", "At a charge of +1, it has 7 O at 2.08 to 2.41 Å, where Y had 7 O at 2.21 to 2.48 Å. At a charge of 0, with one unpaired electron and 95% of the atoms' spin on one Zr, it has 7 O at 2.15 to 2.49 Å, where Y had 7 O at 2.21 to 2.48 Å. At a charge of −2, with one unpaired electron and 76% of the atoms' spin on one Zr, it has 5 O at 2.13 to 2.41 Å, where Y had 7 O at 2.21 to 2.48 Å (of which 2 O are now 3.10 to 3.19 Å away), and lies 0.7 Å off the site, and one O atom has moved 0.8 Å away from the defect's site. At a charge of −3, it has 5 O at 2.11 to 2.51 Å, where Y had 7 O at 2.21 to 2.48 Å (of which 2 O are now 3.09 to 3.39 Å away), and lies 0.8 Å off the site, and 2 O atoms have moved 0.7 to 0.8 Å away from the defect's site.", "In the study in r²SCAN, the last electron at a charge of −3 is bound hardly more deeply, if at all, than one that traps itself in the perfect crystal, which gains 0.76 eV with its self-interaction avoided. So it may belong or pass to the host, and that charge may not be stable. HSE06 often makes so wide a gap too narrow, by a few tenths of an eV or, in the widest, by over 2 eV, so levels may lie further from one edge or both than is given, and one just inside the true gap may be missed.", "The remaining notes are on the crystal's structure and ground state.", "The crystal lies 6 meV per atom above another structure of this formula, a measured one (COD 2013549) in space group C2/m."]}, "run_times": {"this_property": ["Our DFT code, r²SCAN single point (22 atoms, 36 k-points): 6 s on 4 vCPUs (AMD EPYC 9R45).", "Our DFT code, HSE06 single point with band energies (22 atoms, 24 k-points, bands at 1 k-point): 43 s on 16 vCPUs (AMD EPYC).", "Our DFT code, r²SCAN single point with band energies (22 atoms, 72 k-points, bands at 4 k-points): 31 s on 4 vCPUs (Intel Xeon Platinum 8259CL).", "Our DFT code, r²SCAN DFPT Γ-point phonons, permittivity and Born charges with their ground state (22 atoms, 36 k-points, further k-points of its own for the field's response): 3.3 min on 4 vCPUs (Intel Xeon Platinum 8259CL).", "pydefect, finite-size charge corrections, 26 runs: 2 to 3 s each on 4 vCPUs, summing to 69 s.", "Its runs, timed or not, include those on the perfect crystal, and the semilocal search for the defect's structures."]}}